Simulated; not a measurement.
{"material": "amorphous SiO₂/largely crystalline HfO₂ with an oxide layer of 75% Al and 25% Lu", "family": "dipole layers between amorphous silica and largely crystalline hafnia", "design": {"dopant": "Al", "codopant": "Lu", "share": 25}, "added_cations_1e14_per_cm2": {"Al": 5.44, "Lu": 1.81}, "method": "Learned potentials made this structure. NEP89 quenched the two films, and PET-MAD relaxed them, and then, with every mass set to 25 u, melted the middle of the stack at 5000 K, held it at 3200 K for 4.5 ps, cooled it to 1400 K in 9 ps and then to 100 K, and relaxed it. r²SCAN at 500 eV (PAW, Γ point, dipole correction) then relaxed it for up to 12 steps, towards 0.12 eV/Å. Atoms tagged 0 stayed where the potentials put them, and those tagged 2 moved as one body. The undoped stacks' and crystalline oxides' values were calculated beforehand in the DFT code, with the same PAW files. A threshold shift is the vacuum step of a blank, which is the same stack with a layer of HfO₂, less this stack's.", "check_against_measurements": "This method missed its check: for six elements, differences between mean shifts were 0.32 V off, where 0.25 was allowed and predicting no change gives 0.44. That supports a large change's direction, and not its size. The other quantities are unchecked. Measured with Al alone, in other stacks: +40 mV for each 10¹⁴/cm² (Suarez-Segovia et al., IEEE Electron Device Letters), and +0.12 V for 0.56 nm of its oxide (Zheng et al., IEEE Transactions on Electron Devices, 2022). No measured shift was compared for Lu.", "limits": "There is no silicon channel, gate metal or fixed charge, and the layer was put at the interface by hand. The potentials have no explicit long-range electrostatics. PET-MAD's energies favour large dipoles more than r²SCAN's do, so it probably exaggerates differences between layers. The slab's free faces can set its gap. The melt's height is fixed by an assumed volume for each oxide, which the added thickness mostly repeats.", "note": "This is one small glass. Its step scatters from glass to glass by 0.6 to 1.2 V, depending on the layer, so only the mean of many is a prediction. A state's shares are as the DFT code divides it among the atoms, and another division would give other shares.", "zero_of_the_shifts": "The blank only adds HfO₂ to HfO₂, which should shift nothing, yet its vacuum step lies 0.26 ± 0.05 V from that of the stack with no layer, for an unknown cause. So the zero of these shifts is unsure by about that much, and those from the blank were mostly more negative than the measured ones. This layer's mean shift is negative from the blank and positive from the stack with no layer, so the calculation doesn't show which way it moves a threshold.", "threshold_shift_of_all_cells_V": {"mean": -0.041, "standard_error": 0.077, "cells": 127, "mean_from_the_stack_with_no_layer": 0.223}, "r2SCAN": {"vacuum_step_hafnia_less_silica_eV": -1.909, "slab_gap_eV": 4.154, "highest_filled_state_shares": {"O": 0.94, "Si": 0.02, "Hf": 0.0, "Lu": 0.02, "Al": 0.02}, "lowest_empty_state_shares": {"O": 0.37, "Si": 0.0, "Hf": 0.62, "Lu": 0.0, "Al": 0.0}, "threshold_shift_V": 0.132, "largest_force_left_eV_per_angstrom": 0.076, "dopants": {"Al": {"effective_coordination_number": 4.37, "oxygen_bond_angstrom": 1.802, "share_of_its_oxygens_on_Si": 0.48, "share_of_its_oxygens_on_Hf": 0.57}, "Lu": {"effective_coordination_number": 5.26, "oxygen_bond_angstrom": 2.241, "share_of_its_oxygens_on_Si": 0.55, "share_of_its_oxygens_on_Hf": 0.64}}, "Si_O_Si_bridges": 40, "oxygens_on_one_Si": 16, "O_O_bonds": 0}, "structure_from_the_learned_potentials": {"cell_angstrom": [10.5, 10.5, 29.0], "elements": "O O Si O Si Si Si O O O O Si O O O O O O O Si O Si O Si O Si Si O O Si O Si O O O O O Si O O Si O Si Si O O Si O O O O Si Si O O O Si O Si O O O O O O O O Si O Si Si O O O O O Hf O O Hf Hf Hf O O Hf O O O O O Hf O O Hf Hf Hf Hf O O O O O Hf O Hf O O O Hf O O O O O O O Hf Hf Hf Hf Hf O Hf Hf O O O O O O Hf O O Hf O O O Hf O O Hf O O O O Lu O O O O O O O O O Al Al Lu Al Al O Al Al O", "tags": "10101110010010010110101010010010010000111011101000000100111001110110001011212111111121122221121212111121122121122222111111212111111121111221111111111111111111111111", "positions_angstrom": [[3.708, 1.465, 10.075], [4.858, 1.587, 7.672], [4.991, 6.889, 9.52], [4.294, 5.002, 6.75], [10.402, 1.12, 10.734], [2.884, 0.489, 11.058], [10.332, 5.303, 13.864], [9.667, 4.363, 6.154], [8.791, 8.791, 8.298], [1.404, 0.514, 10.42], [9.619, 6.216, 7.818], [8.195, 3.984, 6.775], [4.214, 5.919, 10.534], [8.882, 0.385, 5.203], [7.023, 5.058, 6.419], [10.101, 2.66, 10.215], [2.601, 3.229, 5.939], [3.7, 9.582, 11.071], [7.554, 2.435, 10.672], [2.325, 1.642, 6.039], [10.16, 6.024, 12.436], [7.65, 1.052, 6.049], [4.136, 0.35, 15.088], [9.894, 7.629, 8.554], [5.606, 8.75, 12.796], [5.708, 5.776, 7.007], [1.197, 8.036, 6.278], [7.58, 2.614, 15.323], [0.794, 8.129, 7.876], [0.125, 5.529, 6.724], [5.723, 8.121, 10.3], [8.999, 10.402, 8.304], [2.305, 1.253, 7.642], [3.436, 4.337, 12.58], [0.942, 1.291, 5.297], [7.701, 0.554, 7.601], [5.988, 5.991, 8.595], [3.509, 1.893, 8.549], [7.854, 7.048, 11.942], [2.903, 6.912, 12.608], [3.928, 5.789, 12.099], [0.524, 9.231, 5.426], [5.304, 9.364, 11.266], [3.047, 1.177, 14.206], [7.726, 0.898, 13.003], [8.339, 3.732, 8.372], [8.821, 3.672, 15.695], [3.242, 3.494, 8.559], [4.696, 9.592, 7.115], [5.389, 7.23, 6.345], [7.774, 2.646, 5.996], [4.857, 0.524, 6.414], [4.173, 8.086, 7.023], [8.655, 4.877, 10.643], [3.883, 7.493, 8.517], [3.593, 0.827, 5.43], [8.649, 3.41, 9.958], [5.405, 5.845, 12.862], [9.102, 6.316, 11.246], [1.544, 5.079, 7.384], [6.196, 0.616, 5.516], [6.952, 10.292, 15.474], [2.926, 0.946, 12.623], [9.854, 7.257, 10.142], [0.556, 6.672, 5.658], [9.329, 0.267, 9.844], [0.781, 4.022, 13.686], [10.387, 0.167, 5.783], [2.803, 8.039, 6.162], [2.924, 4.26, 7.154], [6.809, 1.553, 11.854], [10.269, 0.291, 7.394], [5.021, 2.817, 20.572], [8.47, 1.145, 20.972], [6.094, 4.574, 21.973], [0.678, 1.022, 19.969], [1.819, 6.32, 22.95], [5.025, 6.322, 20.548], [1.557, 0.959, 14.834], [1.482, 6.366, 19.176], [8.915, 7.899, 18.957], [6.616, 2.659, 17.395], [5.698, 0.809, 17.712], [8.462, 8.029, 20.992], [9.504, 1.071, 22.728], [10.024, 6.276, 18.307], [9.972, 2.796, 18.641], [6.092, 1.073, 21.98], [8.29, 2.821, 23.074], [3.148, 8.072, 22.911], [6.982, 6.326, 21.355], [6.578, 7.402, 14.768], [3.061, 4.521, 19.036], [1.819, 9.817, 22.953], [4.092, 8.068, 21.114], [6.982, 2.822, 21.355], [1.513, 2.801, 19.254], [8.288, 6.316, 23.07], [7.765, 9.814, 19.286], [5.513, 8.876, 16.962], [0.094, 0.116, 17.712], [2.52, 6.319, 21.059], [9.506, 4.572, 22.715], [10.326, 0.945, 12.315], [5.437, 9.142, 14.92], [3.144, 1.069, 22.901], [0.067, 2.814, 22.012], [1.874, 2.145, 17.286], [6.982, 9.823, 21.358], [8.499, 4.559, 20.979], [7.333, 3.076, 19.228], [8.288, 9.817, 23.081], [0.066, 6.319, 22.014], [0.066, 9.817, 22.023], [6.092, 8.073, 21.982], [0.779, 4.567, 23.788], [4.045, 4.565, 21.024], [4.112, 1.06, 21.106], [3.723, 7.998, 17.377], [9.106, 4.591, 19.025], [3.893, 4.852, 17.046], [0.444, 8.3, 19.408], [9.504, 8.072, 22.724], [1.644, 9.923, 19.161], [3.146, 4.573, 22.9], [5.006, 6.399, 17.616], [2.7, 9.807, 17.383], [2.584, 9.816, 21.098], [8.214, 4.414, 17.06], [7.617, 6.285, 19.244], [2.003, 7.541, 14.216], [5.071, 9.806, 20.517], [0.779, 1.072, 23.797], [9.241, 0.981, 19.018], [8.012, 8.323, 17.253], [3.432, 2.704, 14.544], [3.061, 8.091, 19.286], [1.818, 2.818, 22.948], [0.778, 8.066, 23.795], [5.824, 4.518, 16.052], [3.729, 1.098, 17.286], [0.604, 4.609, 19.75], [9.683, 0.48, 15.058], [2.563, 2.845, 21.083], [0.539, 6.382, 14.835], [6.927, 6.44, 16.708], [3.187, 1.087, 19.234], [8.896, 4.825, 14.538], [6.103, 0.243, 11.097], [1.064, 9.089, 13.644], [5.785, 2.52, 12.621], [3.23, 5.144, 15.162], [10.162, 2.909, 15.979], [2.359, 6.443, 17.36], [4.553, 2.952, 17.421], [7.03, 9.986, 17.378], [8.035, 0.932, 14.695], [5.282, 3.928, 13.991], [0.403, 1.326, 16.299], [2.437, 4.085, 14.017], [8.068, 1.107, 17.398], [0.302, 0.135, 13.75], [6.548, 7.18, 13.011], [3.609, 8.129, 15.296]]}, "structure_after_r2SCAN": {"cell_angstrom": [10.5, 10.5, 29.0], "elements": "O O Si O Si Si Si O O O O Si O O O O O O O Si O Si O Si O Si Si O O Si O Si O O O O O Si O O Si O Si Si O O Si O O O O Si Si O O O Si O Si O O O O O O O O Si O Si Si O O O O O Hf O O Hf Hf Hf O O Hf O O O O O Hf O O Hf Hf Hf Hf O O O O O Hf O Hf O O O Hf O O O O O O O Hf Hf Hf Hf Hf O Hf Hf O O O O O O Hf O O Hf O O O Hf O O Hf O O O O Lu O O O O O O O O O Al Al Lu Al Al O Al Al O", "tags": "10101110010010010110101010010010010000111011101000000100111001110110001011212111111121122221121212111121122121122222111111212111111121111221111111111111111111111111", "positions_angstrom": [[3.694, 1.464, 10.07], [4.858, 1.587, 7.672], [4.994, 6.89, 9.508], [4.294, 5.002, 6.75], [10.379, 1.134, 10.704], [2.836, 0.492, 11.018], [10.273, 5.31, 13.784], [9.667, 4.363, 6.154], [8.791, 8.791, 8.298], [1.367, 0.506, 10.366], [9.619, 6.216, 7.818], [8.195, 3.984, 6.775], [4.221, 5.928, 10.528], [8.882, 0.385, 5.203], [7.023, 5.058, 6.419], [10.09, 2.676, 10.198], [2.601, 3.229, 5.939], [3.672, 9.596, 11.066], [7.521, 2.475, 10.634], [2.325, 1.642, 6.039], [10.213, 6.066, 12.364], [7.65, 1.052, 6.049], [4.014, 0.396, 14.989], [9.894, 7.629, 8.554], [5.582, 8.787, 12.746], [5.708, 5.776, 7.007], [1.197, 8.036, 6.278], [7.358, 2.766, 15.148], [0.794, 8.129, 7.876], [0.125, 5.529, 6.724], [5.72, 8.134, 10.271], [8.999, 10.402, 8.304], [2.305, 1.253, 7.642], [3.436, 4.345, 12.551], [0.942, 1.291, 5.297], [7.701, 0.554, 7.601], [5.988, 5.991, 8.595], [3.509, 1.893, 8.549], [7.854, 7.049, 11.969], [2.866, 6.92, 12.587], [3.91, 5.811, 12.086], [0.524, 9.231, 5.426], [5.283, 9.383, 11.215], [2.933, 1.235, 14.132], [7.697, 0.944, 12.923], [8.339, 3.732, 8.372], [8.626, 3.797, 15.547], [3.242, 3.494, 8.559], [4.696, 9.592, 7.115], [5.389, 7.23, 6.345], [7.774, 2.646, 5.996], [4.857, 0.524, 6.414], [4.173, 8.086, 7.023], [8.648, 4.898, 10.642], [3.883, 7.493, 8.517], [3.593, 0.827, 5.43], [8.644, 3.434, 9.949], [5.384, 5.872, 12.859], [9.094, 6.341, 11.23], [1.544, 5.079, 7.384], [6.196, 0.616, 5.516], [6.795, 10.423, 15.369], [2.833, 1.011, 12.56], [9.838, 7.288, 10.137], [0.556, 6.672, 5.658], [9.292, 0.281, 9.841], [0.724, 4.026, 13.618], [10.387, 0.167, 5.783], [2.803, 8.039, 6.162], [2.924, 4.26, 7.154], [6.767, 1.565, 11.77], [10.269, 0.291, 7.394], [4.77, 3.052, 20.439], [8.216, 1.383, 20.826], [5.837, 4.809, 21.832], [0.453, 1.226, 19.849], [1.562, 6.555, 22.809], [4.779, 6.556, 20.413], [1.444, 1.04, 14.772], [1.259, 6.578, 19.033], [8.718, 8.116, 18.833], [6.376, 2.869, 17.283], [5.475, 0.999, 17.521], [8.202, 8.258, 20.855], [9.247, 1.306, 22.587], [9.806, 6.486, 18.179], [9.734, 2.996, 18.536], [5.835, 1.308, 21.839], [8.033, 3.056, 22.933], [2.892, 8.307, 22.77], [6.725, 6.561, 21.214], [6.479, 7.486, 14.748], [2.803, 4.758, 18.916], [1.562, 10.052, 22.812], [3.84, 8.305, 20.989], [6.726, 3.058, 21.214], [1.271, 3.009, 19.13], [8.031, 6.551, 22.929], [7.522, 10.034, 19.154], [5.367, 9.01, 16.892], [-0.102, 0.292, 17.607], [2.272, 6.546, 20.928], [9.249, 4.807, 22.574], [10.3, 0.957, 12.28], [5.318, 9.218, 14.834], [2.888, 1.305, 22.76], [-0.189, 3.049, 21.87], [1.641, 2.349, 17.169], [6.726, 10.059, 21.217], [8.247, 4.8, 20.839], [7.078, 3.334, 19.096], [8.031, 10.053, 22.94], [-0.19, 6.554, 21.873], [-0.191, 10.052, 21.882], [5.835, 8.308, 21.841], [0.522, 4.802, 23.647], [3.792, 4.799, 20.895], [3.859, 1.296, 20.971], [3.547, 8.195, 17.276], [8.893, 4.798, 18.894], [3.675, 5.029, 16.951], [0.226, 8.512, 19.302], [9.248, 8.307, 22.582], [1.438, 10.128, 19.02], [2.89, 4.808, 22.759], [4.785, 6.559, 17.516], [2.524, 10.005, 17.258], [2.347, 10.041, 20.969], [8.06, 4.588, 16.895], [7.385, 6.507, 19.076], [1.906, 7.513, 14.184], [4.826, 10.039, 20.374], [0.522, 1.307, 23.656], [9.031, 1.172, 18.89], [7.86, 8.542, 17.136], [3.365, 2.75, 14.542], [2.825, 8.303, 19.164], [1.561, 3.054, 22.807], [0.521, 8.301, 23.654], [5.639, 4.618, 16.028], [3.508, 1.311, 17.139], [0.364, 4.823, 19.633], [9.555, 0.559, 14.991], [2.32, 3.069, 20.949], [0.413, 6.376, 14.806], [6.74, 6.601, 16.708], [2.962, 1.293, 19.092], [8.775, 4.867, 14.329], [6.088, 0.25, 11.009], [0.973, 9.092, 13.666], [5.693, 2.487, 12.53], [3.017, 5.282, 15.074], [9.937, 3.002, 15.857], [2.153, 6.664, 17.226], [4.318, 3.148, 17.422], [6.832, 10.182, 17.258], [7.912, 1.043, 14.623], [5.294, 3.906, 13.922], [0.233, 1.461, 16.182], [2.38, 4.123, 13.943], [7.86, 1.326, 17.27], [0.2, 0.137, 13.722], [6.525, 7.218, 13.006], [3.496, 8.218, 15.209]]}, "run_times": ["melt and quench of 2 cells with the learned potential PET-MAD, 64 runs (164 atoms): 2,126 to 6,002 s each on 4 vCPUs (AMD EPYC, Intel Xeon).", "r²SCAN relaxation, 128 runs (164 atoms): 113 to 1,000 s each on 16 vCPUs (AMD EPYC, Intel Xeon).", "HSE06 single point, 4 runs (164 atoms): 379 to 558 s each on 16 vCPUs (AMD EPYC)."]}